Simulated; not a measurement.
{"material": "amorphous Ta₉₄Ga₆ oxide", "family": "optical oxide films and glasses", "design": {"base": "Ta", "second": "Ga", "second_percent": 6, "third": null, "third_percent": 0, "fourth": null, "fourth_percent": 0}, "nominal_atomic_percent": {"Ga": 1.74, "O": 70.93, "Ta": 27.33}, "method": "One cell of this glass, which learned potentials quenched from the melt and DFT then relaxed. One cell's values scatter about the glass's. Springs kept the hot anions from pairing. So fast a quench leaves more disorder than a real glass has, and the composition may really crystallise or unmix. VASP then calculated the cells in r²SCAN+rVV10 at one k-point, without spin. A cell counts as relaxed if no force is over 0.15 eV/Å. A learned potential proposes how the ions follow a strain or a field, and directions in which it slides are pinned. That can leave one cell's modulus a fifth too high. The moduli are Voigt's averages, an upper bound. Neighbours are counted within 1.32 times the cation's usual distance to its three nearest anions, and their means are over the cations. The mean bond length averages each kind of bond's median. The formation energy is from the elements' crystals and molecules, whose runs had their own cutoff and k-meshes, with no correction. The electrons' responses are plain r²SCAN's. The spectrum is of independent electrons on a finer mesh, with the empty bands raised by HSE06's shift. Tauc's line is fitted where α is 30,000 to 200,000 per cm, and no gap is given where it ends well below the cells' lowest transitions. The index is at 633 nm, from ε∞ in a finite field, with that spectrum's dispersion.", "check_against_measurements": {"summary": "Against measurements on dense films and bulk glasses of oxides and oxynitrides, this method's mean error, and its root-mean-square error in a change, were: density 1% low and 5% (45 cases); Young's modulus 18% low and 21% (29 cases); index 1% high and 3% (34 cases); dielectric constant κ 3% low and 37% (76 cases); Tauc gap 13% low and 23% (31 cases, and 1 with no value). Over amorphous materials of all sorts, they were 1% high and 2% for 50 bond lengths, and 1% high and 13% for 53 coordination numbers. No formation energy or thermal conductivity was compared.", "properties": {"density": {"bar": "met", "least_change_taken_as_resolved": "12%"}, "Young's modulus": {"bar": "missed, with an error in a change of 21% (23% among films), against a bar of 11% and 64% for predicting no change", "least_change_taken_as_resolved": "26%"}, "refractive index": {"bar": "missed, with an error in a change of 4.1% among films, against a bar of 3.5% and 19% for predicting no change", "least_change_taken_as_resolved": "7%"}, "dielectric constant κ": {"bar": "missed, with an error in a change of 37% (45% among films), against a bar of 15% and 90% for predicting no change", "least_change_taken_as_resolved": "57%"}, "Tauc gap": {"bar": "missed, with an error in a change of 23%, against a bar of 9% and 39% for predicting no change", "least_change_taken_as_resolved": "26%"}, "mean bond length": {"bar": "missed, with an error in a change of 2.7% among films, against a bar of 2% and 22% for predicting no change", "least_change_taken_as_resolved": "4%"}, "mean coordination number": {"bar": "missed, with an error in a change of 13% (15% among films), against a bar of 10% and 69% for predicting no change", "least_change_taken_as_resolved": "17%"}}}, "atoms_in_the_cell": {"Ga": 2, "O": 73, "Ta": 28}, "density_g_per_cm3": 6.918, "youngs_modulus_gpa": 66.352, "mean_coordination": 5.333, "mean_bond_length_angstrom": 1.945, "formation_energy_ev_per_atom": -2.942, "static_dielectric_constant": 15.354, "refractive_index": 2.017, "tauc_gap_ev": 4.756, "bulk_modulus_gpa": 54.34, "shear_modulus_gpa": 25.589, "electronic_dielectric_constant": 3.908, "hse06_gap_between_levels_at_gamma_ev": 4.628, "failures": [], "structure_from_the_learned_potential": {"cubic_cell_side_angstrom": 11.639, "positions_angstrom": {"Ga": [[4.176, 5.427, 7.857], [6.168, 6.665, 4.4]], "O": [[8.014, 3.961, 8.423], [1.085, 4.367, 3.277], [10.071, 1.502, 6.351], [10.536, 7.006, 10.121], [4.181, 1.775, 11.271], [5.264, 9.35, 7.999], [4.78, 9.968, 5.256], [1.3, 4.707, 9.663], [1.302, 7.881, 9.872], [2.344, 9.83, 8.818], [10.012, 3.499, 3.955], [4.079, 4.718, 0.858], [6.887, 4.832, 0.312], [0.916, 8.828, 0.575], [5.097, 0.81, 3.706], [4.486, 9.183, 2.437], [8.317, 1.718, 1.495], [7.915, 0.913, 4.003], [5.779, 4.91, 7.199], [4.813, 7.272, 5.404], [6.657, 2.631, 10.368], [5.917, 5.618, 2.867], [0.448, 4.363, 5.863], [8.144, 6.078, 10.056], [3.544, 2.479, 2.249], [9.229, 9.814, 10.704], [8.622, 9.797, 5.11], [6.195, 2.922, 2.557], [6.144, 9.181, 11.423], [9.544, 1.028, 10.248], [2.774, 4.765, 6.776], [9.357, 3.498, 11.011], [6.307, 0.373, 0.789], [6.934, 11.521, 9.463], [7.462, 5.985, 5.394], [1.323, 1.024, 2.295], [2.066, 11.618, 11.302], [0.596, 6.382, 7.479], [1.971, 3.015, 0.08], [1.838, 2.507, 7.702], [2.007, 6.21, 0.038], [10.905, 2.993, 1.47], [10.636, 0.203, 0.788], [7.62, 8.538, 9.336], [10.671, 5.989, 3.972], [11.569, 9.046, 7.669], [3.786, 4.649, 4.042], [4.715, 10.947, 10.444], [11.144, 3.223, 7.979], [11.379, 5.744, 1.081], [1.487, 6.639, 4.901], [3.5, 7.203, 7.854], [3.323, 8.95, 11.484], [10.542, 0.905, 3.725], [0.12, 10.215, 2.621], [2.481, 10.956, 4.022], [11.579, 10.299, 10.556], [2.398, 8.935, 6.393], [7.768, 3.049, 5.603], [7.275, 7.747, 3.262], [10.269, 8.094, 0.617], [8.974, 5.142, 2.148], [11.385, 10.467, 5.278], [7.832, 7.438, 0.623], [9.197, 9.856, 2.123], [6.56, 10.606, 2.92], [10.158, 7.799, 5.978], [0.967, 1.132, 5.475], [9.336, 10.525, 7.854], [9.515, 5.172, 6.596], [3.963, 4.841, 9.602], [11.594, 0.216, 8.41], [3.829, 11.456, 1.575]], "Ta": [[10.201, 9.636, 6.357], [10.094, 11.076, 9.52], [8.846, 7.77, 10.677], [0.25, 7.124, 11.485], [7.956, 9.493, 3.398], [0.213, 1.569, 7.181], [6.681, 1.095, 2.632], [1.076, 4.256, 7.887], [10.896, 6.062, 5.81], [1.857, 9.88, 10.572], [9.302, 2.024, 4.747], [10.959, 4.622, 2.567], [1.498, 8.085, 7.96], [7.439, 5.933, 1.661], [10.872, 9.952, 1.023], [2.762, 4.656, 11.03], [2.05, 4.97, 4.859], [5.775, 1.031, 10.775], [6.238, 9.808, 9.556], [7.566, 4.57, 6.634], [0.6, 0.082, 3.85], [4.592, 3.977, 2.478], [4.216, 8.623, 6.539], [4.239, 10.75, 3.611], [7.852, 4.2, 10.257], [4.633, 9.901, 0.675], [2.576, 1.4, 0.915], [9.792, 1.882, 0.47]]}}, "structure_relaxed_by_dft": {"cubic_cell_side_angstrom": 11.523, "positions_angstrom": {"Ga": [[4.162, 5.381, 7.731], [6.077, 6.849, 4.176]], "O": [[8.145, 3.787, 8.063], [1.12, 4.301, 3.229], [9.901, 1.387, 6.281], [10.34, 6.889, 9.959], [3.995, 1.758, 10.963], [5.213, 9.265, 8.006], [4.896, 9.983, 5.273], [1.05, 4.763, 9.696], [1.317, 7.711, 9.811], [2.403, 9.666, 8.848], [10.072, 3.275, 3.977], [4.006, 4.687, 0.812], [6.714, 4.424, 0.091], [0.905, 8.584, 0.643], [5.139, 0.97, 3.783], [4.417, 9.086, 2.616], [8.408, 1.829, 1.891], [7.757, 0.532, 3.913], [5.81, 4.877, 7.156], [4.76, 7.239, 5.36], [6.332, 2.703, 9.679], [5.756, 5.837, 2.607], [0.414, 4.353, 5.822], [7.951, 5.917, 9.846], [3.63, 2.449, 2.185], [9.068, 9.65, 10.675], [8.666, 10.0, 5.188], [6.232, 3.196, 2.567], [6.253, 9.018, 11.411], [9.365, 0.964, 10.199], [2.718, 4.726, 6.71], [9.131, 3.351, 10.884], [6.407, 1.048, 0.591], [6.85, 11.435, 9.281], [7.216, 5.68, 4.926], [1.366, 1.026, 2.323], [2.032, 11.388, 11.319], [0.565, 6.348, 7.42], [1.877, 2.966, 0.12], [1.776, 2.54, 7.761], [1.984, 6.139, 0.166], [10.94, 2.85, 1.371], [10.454, 0.122, 0.801], [7.557, 8.377, 9.217], [10.52, 5.916, 3.822], [11.463, 8.99, 7.725], [3.779, 4.694, 4.072], [4.797, 10.796, 10.533], [10.952, 3.275, 7.869], [11.173, 5.531, 1.0], [1.354, 6.623, 4.86], [3.478, 7.151, 7.769], [3.405, 8.805, 0.019], [10.389, 0.671, 3.665], [0.226, 10.074, 2.612], [2.542, 10.931, 4.099], [11.484, 10.086, 10.537], [2.394, 8.935, 6.348], [7.626, 2.878, 5.34], [7.039, 8.309, 3.626], [10.123, 7.918, 0.619], [8.864, 4.682, 2.116], [11.47, 10.368, 5.334], [7.771, 6.974, 0.688], [9.122, 9.725, 2.195], [6.35, 10.714, 2.39], [10.093, 7.815, 5.864], [0.926, 1.259, 5.411], [9.219, 10.398, 7.884], [9.326, 5.227, 6.348], [3.766, 4.753, 9.431], [11.468, 0.258, 8.381], [3.946, 11.388, 1.589]], "Ta": [[10.159, 9.625, 6.356], [10.008, 10.908, 9.52], [8.687, 7.59, 10.605], [0.2, 6.927, 11.347], [7.852, 9.943, 3.479], [0.18, 1.612, 7.141], [6.58, 1.265, 2.523], [1.01, 4.308, 7.876], [10.798, 6.082, 5.65], [1.901, 9.624, 10.622], [9.181, 1.815, 4.636], [10.829, 4.454, 2.536], [1.524, 8.037, 7.909], [7.297, 5.388, 1.51], [10.758, 9.763, 1.068], [2.65, 4.591, 10.926], [2.0, 4.958, 4.812], [5.645, 1.14, 10.442], [6.236, 9.703, 9.524], [7.492, 4.465, 6.329], [0.653, 0.049, 3.857], [4.507, 4.04, 2.472], [4.215, 8.612, 6.486], [4.29, 10.768, 3.639], [7.752, 4.041, 9.86], [4.768, 9.732, 0.851], [2.577, 1.36, 0.896], [9.664, 1.837, 0.525]]}}, "run_times": ["melt and quench on the learned potential PET-MAD-S 1.6 (with VASP's single points, to correct its pressure), 6 runs (97 to 103 atoms): 5,854 to 8,762 s each on 4 vCPUs (Intel Xeon).", "r²SCAN+rVV10 relaxation in VASP, 6 runs (97 to 103 atoms): 805 to 3,330 s each on 16 vCPUs (AMD EPYC, Intel Xeon).", "r²SCAN response to a field in VASP, 4 runs (97 to 103 atoms): 1,233 to 3,570 s each on 16 vCPUs (AMD EPYC, Intel Xeon).", "r²SCAN+rVV10 force constants in VASP, 4 runs (97 to 103 atoms): 964 to 1,588 s each on 16 vCPUs (AMD EPYC, Intel Xeon).", "r²SCAN+rVV10 elastic constants in VASP, 6 runs (97 to 103 atoms): 1,588 to 2,527 s each on 16 vCPUs (AMD EPYC, Intel Xeon).", "HSE06 levels in VASP, 4 runs (97 to 103 atoms): 245 to 421 s each on 16 vCPUs (AMD EPYC).", "r²SCAN optical spectrum in VASP, 4 runs (97 to 103 atoms): 574 to 1,198 s each on 16 vCPUs (AMD EPYC, Intel Xeon).", "r²SCAN response to a field in VASP (again, by damped steps, as the Born charges had missed their sum rule) (103 atoms): 4,244 s on 16 vCPUs (AMD EPYC)."]}